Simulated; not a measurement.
{"formula": "FeSeS", "space_group": "P2/m", "property": "band gap under pressure", "method": {"name": "r²SCAN, from cells of slightly less and more volume with the shape and atoms relaxed, at 0 K", "program": "dft", "known_error": "In our tests of r²SCAN on nine mostly stiff crystals without moments, the gap's dE/d ln V was on average 1.0 eV from the measured one and its dE/dP 7 meV per GPa, though a soft crystal's error per GPa can be many times that."}, "caution": "Some of these results are doubtful; see the notes after them.", "values": {"gap_slope_with_pressure_meV_per_GPa": 7.3, "gap_slope_with_log_volume_eV": -1.0, "least_direct_gap_slope_with_log_volume_eV": -2.2, "hydrostatic_bulk_modulus_GPa": 136}, "structure": {"cell": {"a": 4.635, "b": 3.484, "c": 5.59, "beta": 92.2}, "sites": [["Fe", "1a", 0, 0, 0], ["Fe", "1h", 0.5, 0.5, 0.5], ["Se", "2m", 0.2133, 0, 0.6316], ["S", "2n", 0.2896, 0.5, 0.1278]], "relaxed_in": "r²SCAN", "starting_structure": "a calculated one from the Open Quantum Materials Database"}, "ground_state": {"method": "r²SCAN", "program": "dft", "energy_above_hull_meV_per_atom": 60, "band_gap_eV": 0.81, "magnetic_order": "none"}, "notes_on_the_results": {"notes": ["With 2% less and more volume (steps of 0.02 in ln V), and the shape and atoms relaxed, the pressure changes by +2.85 and −2.59 GPa, which is a bulk modulus of 136 GPa. Each 1% of volume changes a by 0.36%, b by 0.33% and c by 0.31%, and the angles too.", "The r²SCAN gap changes by +20 meV when squeezed and by −19 meV when stretched, so dE/d ln V is −1.00 eV and dE/dP is 7.3 meV per GPa.", "The least direct gap changes by +45 meV when squeezed and by −43 meV when stretched, so its dE/d ln V is −2.20 eV and its dE/dP is 16.2 meV per GPa.", "A slope of under 1 eV in the volume is within the method's error, so even its sign is unsure.", "The remaining notes are on the crystal's structure and ground state.", "Another structure of this formula, one from Alexandria in space group P2_1/c, lies 34 meV per atom below the crystal.", "At its size, the gap in r²SCAN is typically 20 to 40% too narrow, by our tests, and can be under half the real one."]}, "run_times": {"this_property": ["r²SCAN relaxation in a fixed cell, 7 runs (6 atoms, 420 k-points): from 8 s (1 step) to 17 s (4 steps) on 16 vCPUs (Intel Xeon), summing to 78 s.", "r²SCAN single point with band energies, 3 runs (6 atoms, 240 k-points, bands at 100 k-points): 12 to 14 s each on 4 vCPUs (Intel Xeon), summing to 38 s.", "Together these used 23 vCPU-minutes."]}}